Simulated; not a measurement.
{"formula": "MnS2", "space_group": "Pa-3", "property": "relaxed structure and formation energy", "method": {"name": "r²SCAN", "program": "dft", "known_error": "On compounds other than oxides and halides in our tests, it missed measured formation enthalpies by 0.06 eV per atom and volumes by 1.6% on average. Its competing phases and elements may have used any of our builds. Put on one zero, their energies agreed within 0.13 meV per atom in nine of ten, but about one magnetic run in fifty ended in another state."}, "notes": ["A learned potential took the relaxation's first steps, and DFT finished it. No distortion of lower symmetry was looked for, except any that an order of spins or orbitals brings, so the crystal may be unstable against one.", "The hull is built from a list of measured and predicted phases of these elements, in the same method. Most of those were relaxed by a learned potential and then loosely by DFT, which in a few left the potential's cell as it was.", "In our tests the cohesive energies of 22 transition metals missed by 0.4 eV per atom on average, and a compound carries its elements' errors in proportion.", "The formation energy is relative to antiferromagnetic δ-Mn (lower in r²SCAN than its usual form) and orthorhombic S₈.", "A real form can lie above another if it is made at high pressure or temperature. DFT can also misrank two forms, as r²SCAN puts rutile above anatase, and hcp Co above bcc.", "Its gap is called direct or indirect in the zone of the magnetic cell, which is twice as large as the crystal's primitive cell and folds its bands.", "r²SCAN can choose the wrong magnetic order, or give one to a crystal that really has none."], "caution": "Some of these results are doubtful; see the notes after them.", "structure": {"cell": {"a": 6.056}, "sites": [["Mn", "4a", 0, 0, 0], ["S", "8c", 0.4004, 0.4004, 0.4004]], "relaxed_in": "r²SCAN", "before_relaxation": {"source": "a measured one from the Crystallography Open Database", "space_group": "Pa-3", "cell": {"a": 6.097}, "sites": [["Mn", "4a", 0, 0, 0], ["S", "8c", 0.4012, 0.4012, 0.4012]]}}, "values": {"formation_energy_eV_per_atom": -0.718, "energy_above_hull_meV_per_atom": 64, "cohesive_energy_eV_per_atom": 3.76, "band_gap_eV": 1.08, "gap_is_direct": false, "least_direct_gap_eV": 1.29, "density_g_per_cm3": 3.56, "volume_Å3_per_atom": 18.51, "magnetic_order": "antiferromagnetic", "kind_of_order_is_decided_in_this_method": true, "net_moment_μB_per_formula_unit": 0.0, "dimensions_of_bonding": 3, "is_polar": false, "nearest_neighbours_Å": {"S–S": 2.09, "Mn–S": 2.57}, "neighbours": {"Mn": "6 S at 2.57 Å [MnS₆ octahedron, angles 87 to 93°]", "S": "1 S at 2.09 Å and 3 Mn at 2.57 Å"}, "lowest_mixture_of_other_formulas": [{"formula": "MnS", "space_group": "F-43m", "share_of_atoms": 0.667, "formation_energy_eV_per_atom": -1.12, "structure_is_from": "the Materials Project"}, {"formula": "S", "share_of_atoms": 0.333}], "energy_above_that_mixture_meV_per_atom": 29}, "measured": ["The calculation began from the structure of COD 9008044 (Zeitschrift für Kristallographie 89, 182, 1934).", "Measured: band gap 2.0 eV (approximate value quoted from Zhou et al.).", "Measured: density 3.463 g/cm³ (cubic).", "Measured: density 3.5 g/cm³ (hauerite).", "Measured: density 3.463 g/cm³ (specific gravity relative to water).", "Measured: formation enthalpy -223.8 kJ/mol (hauerite, 298 K).", "Measured: formation enthalpy -224 kJ/mol, or -0.774 eV/atom (298 K).", "Measured: formation enthalpy -53.5 kcal/mol (298 K).", "Measured: volume 18.76 Å³/atom (diffraction)."], "notes_on_the_results": {"notes": ["Through its 6 S, Mn shares corners with 12 Mn (Mn–S–Mn 113°).", "The crystal lies 64 meV per atom above another structure of this formula, one built by analogy with a form of VS₂, in space group P-3m1. That structure has a formation energy of −0.782 eV per atom and 19.8 Å³ per atom, and is listed with 3 atoms in its primitive cell. On its own mesh of k-points, that structure's gap is 0.5 eV in r²SCAN (a full calculation may find another magnetic order, and a gap that differs by about 1 eV).", "The MnS in the mixture lies 45 meV per atom below its usual form, which is in space group Fm-3m (COD 9008675).", "In its magnetic order, a distortion shifts atoms by up to 0.02 Å, which is averaged out in the structure that is given. Before that averaging, Mn has 6 S (2 at 2.55, 3 at 2.58 and 1 at 2.59 Å).", "Without a U, the gap in r²SCAN of a compound with moments on an open d shell can be several times too narrow."]}, "run_times": {"relaxation_and_ground_state": ["The learned potential PET-OMat, first guess at the structure, which DFT may not use (12 atoms): 10 s on 4 vCPUs (Intel Xeon).", "r²SCAN single point, 7 runs (12 atoms, spin-polarised): from 9 s (54 k-points) to 35 s (250 k-points) on 4 vCPUs, summing to 2.2 min.", "r²SCAN single point, 9 runs (spin-polarised): from 7 s (12 atoms, 5×5×5 k-mesh, light settings) to 23 s (24 atoms, 128 k-points) on 16 vCPUs, summing to 1.9 min.", "r²SCAN relaxation, 3 runs (spin-polarised): from 7 s (12 atoms, 5×5×5 k-mesh, 5 steps) to 14 s (24 atoms, 18 k-points, 6 steps) on 16 vCPUs (AMD EPYC), summing to 32 s.", "r²SCAN single point with band energies, 4 runs (24 atoms, 128 k-points, spin-polarised): from 29 s (bands at 34 k-points) to 50 s (bands at 5 k-points) on 16 vCPUs, summing to 2.9 min.", "Together these used 94 vCPU-minutes."]}}